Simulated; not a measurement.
{"formula": "Rb2W2O7", "space_group": "Pbam", "property": "relaxed structure and formation energy", "method": {"name": "r²SCAN", "program": "our DFT code", "known_error": "On oxides and halides in our tests, it missed measured formation enthalpies by 0.07 eV per atom and volumes by 1% on average. Its competing phases and elements may have used any of our builds. Put on one zero, their energies agreed within 0.13 meV per atom in nine of ten, but about one magnetic run in fifty ended in another state."}, "notes": ["A learned potential took the relaxation's first steps, and DFT finished it. No distortion of lower symmetry was looked for, except any that an order of spins or orbitals brings, so the crystal may be unstable against one.", "The values with spin–orbit coupling rest on a further run, with no atom moved. All the others leave it out. In our tests on six compounds, our DFT code and VASP differed by 0.01 eV per atom on average in the coupling's effect on the formation energy.", "The hull is built from a list of measured and predicted phases of these elements, in the same method. Most of those were relaxed by a learned potential and then loosely by DFT, which in a few left the potential's cell as it was.", "In our tests the cohesive energies of 22 transition metals missed by 0.4 eV per atom on average, and a compound carries its elements' errors in proportion.", "A label such as O1 counts that element's sites, in the structure's order.", "The formation energy is relative to bcc Rb, bcc W and O₂ molecules.", "The gap in r²SCAN is typically 20 to 30% too narrow, by our tests."], "values": {"formation_energy_eV_per_atom": -2.382, "energy_above_hull_meV_per_atom": 8, "cohesive_energy_eV_per_atom": 5.77, "band_gap_eV": 2.4, "gap_is_direct": false, "least_direct_gap_eV": 3.26, "density_g_per_cm3": 6.4, "volume_Å3_per_atom": 15.36, "magnetic_order": "none", "formation_energy_with_spin_orbit_eV_per_atom": -2.371, "band_gap_with_spin_orbit_eV": 2.38, "least_direct_gap_with_spin_orbit_eV": 3.2, "dimensions_of_bonding": 3, "is_polar": false, "nearest_neighbours_Å": {"W–O": 1.76, "Rb–O": 2.77}, "neighbours": {"Rb": "10 O at 2.77 to 3.27 Å [1 more O at 3.82 Å]", "W": "6 O (5 at 1.76 to 1.96 and 1 at 2.21 Å) [WO₆ octahedron, uneven bonds, angles 75 to 101°]", "O1": "2 W at 1.96 Å (180° apart) and 4 Rb at 3.27 Å", "O2": "2 W at 1.93 Å (169° apart) and 2 Rb at 3.22 and 3.23 Å", "O3": "2 W at 1.84 and 2.21 Å (105° apart) and 2 Rb at 2.77 Å", "O4": "1 W at 1.76 Å and 4 Rb (2 at 2.95 and 2 at 3.00 Å)"}, "shortest_distances_of_other_pairs_Å": {"W–W": 3.23, "Rb–W": 3.71, "Rb–Rb": 3.84}, "lowest_mixture_of_other_formulas": [{"formula": "Rb2W4O13", "space_group": "P1", "share_of_atoms": 0.576, "formation_energy_eV_per_atom": -2.375, "structure_is_by_analogy": true}, {"formula": "Rb2WO4", "space_group": "C2/m", "share_of_atoms": 0.424, "formation_energy_eV_per_atom": -2.364, "structure_is_from": "the Materials Project"}], "energy_above_that_mixture_meV_per_atom": -11}, "structure": {"cell": {"a": 6.139, "b": 14.345, "c": 3.836}, "sites": [["Rb", "4g", 0.1706, 0.1699, 0], ["W", "4h", 0.2177, 0.4366, 0.5], ["O", "2b", 0, 0, 0.5], ["O", "4g", 0.226, 0.4494, 0], ["O", "4h", 0.0805, 0.5793, 0.5], ["O", "4h", 0.1935, 0.8199, 0.5]], "relaxed_in": "r²SCAN", "before_relaxation": {"source": "a calculated one from the Alexandria database", "space_group": "Pbam", "cell": {"a": 6.27, "b": 14.671, "c": 3.902}, "sites": [["Rb", "4g", 0.1706, 0.1728, 0], ["W", "4h", 0.2165, 0.4404, 0.5], ["O", "2b", 0, 0, 0.5], ["O", "4g", 0.2242, 0.4506, 0], ["O", "4h", 0.0854, 0.5779, 0.5], ["O", "4h", 0.1982, 0.8226, 0.5]]}}, "notes_on_the_results": {"notes": ["Through its 6 O, W shares an edge with 1 W, and corners with 3 W (W–O–W 169 to 180°). That count leaves out Rb.", "The crystal lies 8 meV per atom above another structure of this formula, one from the Materials Project in space group P2_1/c. That structure has a formation energy of −2.390 eV per atom and 15.5 Å³ per atom, and is listed with 22 atoms in its primitive cell. On its own mesh of k-points, that structure's gap is 3.0 eV in r²SCAN. The Materials Project or the COD lists a sample in that space group.", "No moments survive from a start with parallel spins.", "The band gap is indirect, from the zone-boundary point k = (0.5, 0.5, 0.5) to Γ. The least direct gap lies at Γ. Here k is in the reciprocal axes of the conventional cell."]}, "run_times": {"relaxation_and_ground_state": ["The learned potential PET-MAD, first guess at the structure, which DFT may not use (22 atoms): 12 s on 4 vCPUs (Intel Xeon).", "Our DFT code, r²SCAN single point, 3 runs (22 atoms): from 16 s (24 k-points) to 35 s (112 k-points) on 4 vCPUs (Intel Xeon), summing to 77 s.", "Our DFT code, r²SCAN relaxation (22 atoms, 24 k-points, 6 steps): 28 s on 4 vCPUs (Intel Xeon).", "Our DFT code, r²SCAN single point with band energies, 2 runs (22 atoms, 24 k-points): 10 s (bands at 29 k-points) and 14 s (bands at 57 k-points) on 16 vCPUs (Intel Xeon).", "Our DFT code, r²SCAN single point with band energies (22 atoms, 24 k-points, bands at 10 k-points): 23 s on 4 vCPUs (Intel Xeon).", "Our DFT code, r²SCAN+SOC single point with band energies (22 atoms, 24 k-points, bands at 12 k-points): 22 s on 16 vCPUs (Intel Xeon).", "Together these used 22 vCPU-minutes."]}}